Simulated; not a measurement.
{"formula": "ScZr2Rh3", "space_group": "P4/mmm", "property": "orbital make-up of the electronic states", "method": {"name": "r²SCAN, with Löwdin's projections of the states", "program": "our DFT code", "known_error": "In our tests on 61 crystals, our DFT code and VASP agreed within 0.05 eV on a centre and 1 point on a share nine times in ten, but another choice of orbitals often changes a share by 10 to 60% of itself, and typically moves a centre by 0.1 eV, or by 0.3 for an early metal's d and 0.7 for a metal's p."}, "notes": ["Our DFT code projects the states on free atoms' orbitals, made orthogonal by Löwdin's method, and our own script averages over energy, so counts and shares are approximate.", "A shell's centre is the mean energy of the middle 80% of its filled states, over all its element's atoms, and its marks are the means around their 10% and 90% points. Its count includes its share of the bonds, so a formally empty shell has one too.", "Energies are from the Fermi level, and states are counted down to −12 eV, or −17 for Sc 3d and Zr 4d. A shell may have gaps between its marks, so its centre is a mean and needn't be a level. Weight in a distant band can pull a mark far out, and the centre too.", "Densities of states are of both spins, and are converged to about 5%, except beside narrow peaks and in dips. Those at the Fermi level are averaged over about 0.1 eV, so beside a steep edge they take in its tail.", "The rest of the states lies in shells that aren't named, such as most elements' outer s, or in no orbital, as between the atoms. Most metals' empty p shells aren't projected on, so their neighbours' counts and shares take in part of that weight.", "The d shell of Sc is wide enough to take in part of the neighbours' states, so its weight in the filled states and at the Fermi level can be too high."], "values": {"filled_shells": {"Sc 3d": {"electrons_per_atom": 1.7, "centre_eV": -2.81, "lower_mark_eV": -4.4, "upper_mark_eV": -0.7}, "Zr 4d": {"electrons_per_atom": 2.9, "centre_eV": -3.1, "lower_mark_eV": -4.8, "upper_mark_eV": -0.5}, "Rh 4d": {"electrons_per_atom": 8.4, "centre_eV": -3.21, "lower_mark_eV": -4.5, "upper_mark_eV": -1.7}}, "states_at_the_fermi_level_per_eV_per_atom": 0.81, "mean_states_per_eV_per_atom_in_ranges_from_the_fermi_level": {"−1.5 to 0 eV": 0.44, "−0.3 to 0 eV": 0.69, "0 to 0.3 eV": 0.9, "0 to 1.5 eV": 1.15}, "shares_at_the_fermi_level_percent": {"Rh 4d": 39, "Zr 4d": 37, "Sc 3d": 9, "the rest": 15}, "states_at_the_fermi_level_per_eV_per_atom_of_its_element": {"Sc 3d": 0.42, "Zr 4d": 0.91, "Rh 4d": 0.64}}, "structure": {"cell": {"a": 3.226, "c": 9.99}, "sites": [["Sc", "1a", 0, 0, 0], ["Zr", "2g", 0, 0, 0.3306], ["Rh", "1d", 0.5, 0.5, 0.5], ["Rh", "2h", 0.5, 0.5, 0.1659]], "relaxed_in": "r²SCAN", "starting_structure": "a calculated one from the Alexandria database"}, "ground_state": {"method": "r²SCAN", "program": "our DFT code", "energy_above_hull_meV_per_atom": 50, "magnetic_order": "none"}, "notes_on_the_results": {"notes": ["Within 1.5 eV of the Fermi level the density of states, per eV and atom and averaged over about 0.1 eV, is highest (1.53) at +1.25 eV. Within 1.5 eV of the Fermi level it is lowest (0.26) at −0.85 eV."]}, "run_times": {"this_property": ["Our DFT code, r²SCAN single point with density of states (6 atoms, 484 k-points, 2,800-point k-mesh for the density of states): 31 s on 4 vCPUs (AMD EPYC)."]}}